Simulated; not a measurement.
{"formula": "HfTiAu6", "space_group": "Pmm2", "property": "magnetic moments under pressure", "method": {"name": "r²SCAN, from cells of slightly less and more volume with the shape and atoms relaxed, at 0 K", "program": "dft", "known_error": "In our tests of r²SCAN on three strongly magnetic metals, the net moment's fall with pressure was within 12% of the measured one in two of them, but three times too small in YFe₂, and in 29 crystals whose d ln m/d ln V was 1 or more, another meta-GGA found no magnetic order in half, and typically differed by a factor of two in the rest."}, "notes": ["The values leave out spin–orbit coupling."], "caution": "The crystal's structure or ground state is in some doubt; see the notes after the results.", "structure": {"cell": {"a": 4.773, "b": 5.991, "c": 4.884}, "sites": [["Hf", "1a", 0, 0, 0], ["Ti", "1d", 0.5, 0.5, 0.3224], ["Au", "1b", 0, 0.5, 0.0117], ["Au", "1c", 0.5, 0, 0.3212], ["Au", "2g", 0, 0.2553, 0.4982], ["Au", "2h", 0.5, 0.2549, 0.828]], "relaxed_in": "r²SCAN", "starting_structure": "a calculated one from the Open Quantum Materials Database"}, "values": {"log_moment_slope_with_log_volume": 3.6, "hydrostatic_bulk_modulus_GPa": 163}, "ground_state": {"method": "r²SCAN", "program": "dft", "energy_above_hull_meV_per_atom": 26, "magnetic_order": "ferromagnetic", "kind_of_order_is_decided_in_this_method": false}, "notes_on_the_results": {"notes": ["With 2% less and more volume (steps of 0.02 in ln V), and the shape and atoms relaxed, in the same magnetic order, the pressure changes by +3.44 and −3.08 GPa, which is a bulk modulus of 163 GPa. Each 1% of volume changes a by 0.33%, b by 0.42% and c by 0.25%.", "The integral of the spin density's size, which is 0.07 μB per atom, changes by −6.56% when squeezed and by +7.85% when stretched, so d ln m/d ln V is 3.60. The net moment changes by −0.018 and +0.022 μB per formula unit.", "The remaining notes are on the crystal's structure and ground state.", "The magnetic order is undecided, since the lowest states are too close to rank with confidence. DFT often gives a metal weak moments that the real one lacks, so this one's may not be real."]}, "run_times": {"this_property": ["r²SCAN relaxation in a fixed cell, 8 runs (8 atoms, 630 k-points, spin-polarised): from 24 s (2 steps) to 98 s (3 steps) on 16 vCPUs, summing to 5.7 min."]}}